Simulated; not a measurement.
{"formula": "Sr2YBiO6", "space_group": "Fm-3m", "property": "electric field gradients and quadrupole couplings", "method": {"name": "r²SCAN", "program": "dft", "known_error": "In our tests on 74 crystals, 83 quadrupole couplings of various elements lay typically 10% from the measured ones, and within 25% four times in five, though small ones can be far off."}, "notes": ["The gradients are for atoms at rest. Vzz is the tensor's principal value of largest size. A coupling is the size of eQVzz/h, for the isotope's tabulated quadrupole moment Q (Stone, IAEA, INDC(NDS)-0833, 2021).", "Spin–orbit coupling is left out, which can move the gradients at and beside Bi. In our tests it moved some heavy elements' by next to nothing, and Bi's in Bi₂Se₃ by over half.", "The remaining notes are on the crystal's structure and ground state.", "The gap in r²SCAN is typically 20 to 30% too narrow, by our tests."], "values": {"sites": {"Sr": {"Vzz_1e21_V_per_m2": 0.0}, "Y": {"Vzz_1e21_V_per_m2": 0.0}, "Bi": {"Vzz_1e21_V_per_m2": 0.0}, "O": {"Vzz_1e21_V_per_m2": 6.16, "asymmetry": 0.0, "Vzz_axis": "along ⟨100⟩ (along its bonds to Bi and Y)", "isotope": "17O", "quadrupole_coupling_size_MHz": 3.81, "highest_NQR_line_MHz": 1.14}}}, "structure": {"cell": {"a": 8.49}, "sites": [["Sr", "8c", 0.25, 0.25, 0.25], ["Y", "4a", 0, 0, 0], ["Bi", "4b", 0.5, 0.5, 0.5], ["O", "24e", 0.2569, 0, 0]], "relaxed_in": "r²SCAN", "starting_structure": "a calculated one from the Materials Project"}, "ground_state": {"method": "r²SCAN", "program": "dft", "energy_above_hull_meV_per_atom": 93, "magnetic_order": "none"}, "notes_on_the_results": {"notes": ["Among the atoms of O, Vzz lies along 3 different directions.", "By Löwdin's projections, O's p orbital along the axis of Vzz holds 1.54 electrons, and the two across it 1.75 each on average. These counts move charge from anions to cations, so they compare only between sites with like neighbours, and to about 0.03 electron. In our tests such counts followed large changes of a gradient, but not always those of about 10%.", "The remaining notes are on the crystal's structure and ground state.", "The crystal lies 93 meV per atom above another structure of this formula, one built by analogy with a form of Sr₂DyBiO₆, in space group P2_1/c."]}, "run_times": {"this_property": ["r²SCAN single point with electric field gradients (10 atoms, 6×6×6 k-mesh): 9 s on 4 vCPUs (Intel Xeon).", "r²SCAN single point (10 atoms, 6×6×6 k-mesh): 9 s on 4 vCPUs (Intel Xeon).", "Together these used 72 vCPU-seconds."]}}